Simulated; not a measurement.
{"property": "capture of carriers at a defect's level", "host": "Hf₀.₅Zr₀.₅O₂ in hafnia's polar orthorhombic form, with Hf and Zr in alternate (001) planes", "formula": "HfZrO4", "space_group": "Pc", "defect": "an interstitial H next to an interstitial H", "symbol": "H_i–H_i", "level": "(0/-1)", "series": ["Capture at the levels of H_i–H_i in Hf₀.₅Zr₀.₅O₂ in hafnia's polar orthorhombic form, with Hf and Zr in alternate (001) planes", "Capture at the (0/-1) level of H_i in Hf₀.₅Zr₀.₅O₂ in hafnia's polar orthorhombic form, with Hf and Zr in alternate (001) planes, alone and with a neighbouring defect"], "method": "Every value is calculated by DFT, and not measured, in our plane-wave PAW DFT code. Each is under its method's name: the screened hybrid HSE06; DD-r²SCAN, which is r²SCAN with a share of 1/ε∞ = 0.205 of unscreened exact exchange; the middle-range hybrid HISS; or plain r²SCAN, whose gap is too narrow. The cell has 144 sites, on r²SCAN's lattice, with one mean-value k-point and smooth cutoffs centred on 510 eV (HSE06 and HISS) and 540 eV (DD-r²SCAN and r²SCAN). Each charge's start came from a search of many sites, shapes and spins in r²SCAN and HSE06, on an earlier build. HSE06 relaxed those starts. To find two states that a downhill path joins, one charge's structure is then given the other charge and relaxed. Each method relaxed both states at those spins, and followed each along the line through the minima, with closed shells kept unpolarised. Lower electronic states were searched for at both minima's structures, and not at the other points. The points take a looser SCF tolerance than the default, which moved a test's energy by under 0.2 meV. Where the carrier leaves its orbital on the defect, the difference of the two curves is extended as a straight line. Levels have Kumagai and Oba's correction (Phys. Rev. B 89, 195205), and count from that method's own band edges. The ions beyond the cell are added, as a second vibration that a point charge displaces, to the relaxation energies, Huang–Rhys factors, light, barriers and cross-sections. Cross-sections follow Alkauskas, Yan and Van de Walle (Phys. Rev. B 90, 075202), on each method's anharmonic curves. All take HSE06's electron–phonon coupling with the bands within 26 meV of the edge, uncorrected for the cell's charge, and a point charge's Sommerfeld factor at HSE06's harmonic mean mass. That analysis is by our own code. There is no spin–orbit coupling, dispersion term, vibrational entropy or narrowing of the gap by vibrations.", "lab_check": {"result": "This kind missed most of the marks that were set before it was compared with measurements. Only its levels passed. The figures are HSE06's, mostly for Si, Ge and GaN, and no gate oxide or silicon nitride was checked.", "levels": "Passed in HSE06 and DD-r²SCAN, and missed in the other two. 55 of 57 were found, and missed by 0.13 eV on average (10% of the gap), and by up to 0.67. DD-r²SCAN's missed by 0.13, HISS's by 0.18 and r²SCAN's by 0.28. Differences within a host missed by 0.14 eV, which is 90% of their mean size, though those over 0.2 eV had the right sign in 93% of pairs. The only three in oxides (Ga₂O₃ and ZnO) were all about 0.4 eV too shallow (34 to 71% of their depth). HSE06's gaps of GaN and AlN are 8% too narrow, and the other hybrids' 5 to 16% too wide. Oxides' gaps may be further off.", "relaxation_energies": "Missed. 20 were too large by 0.17 eV on average (53% of the measured mean), as an offset and not a factor, and the other hybrids' were larger still. In GaN about 0.07 eV of that comes from how the measured ones are defined. Changes within a host were good to 28%, and those over 0.1 eV had the right sign in 96% of pairs. Ten phonon energies were 37% too low, largely as they leave out the ions beyond the cell.", "light": "Missed. All 16 energies were too low, by 0.45 eV on average (17%; DD-r²SCAN's missed by 12% and HISS's by 11%) and by up to 1.3 in ZnO, though changes over 0.2 eV within a host all had the right sign. Ten widths in GaN were within 11% on average, but their order was unreliable.", "cross_sections": "Missed badly. 30 of 44 got a value. The 16 that release under three times their relaxation energy were off by a median factor of 10, and by up to 10⁵. The other 14 were off by a median factor of about 6,000, and by up to 10¹⁰ or more, nearly all too low, as were all 7 at attractive centres.", "barriers": "Missed. The cross-sections' own had a value for only 11, which missed by 0.02 eV on average, or as much as their size. Of the 16 classical barriers on the curves, 8 were under 0.1 eV, and the rest were 0.12 to 2.3 eV. So a high barrier or a small cross-section here doesn't show that the real capture is slow."}, "known_error": "A random sample, of 69 levels of 25 defects, was repeated in HSE06 in a cell about twice as large, at one k-point. In gaps over 2 eV the levels moved by 0.3% of the gap on average, the relaxation energies by 1.5% of their mean and the barriers by 5% of theirs. In narrower gaps those were 1.3%, 7% and 27%, the last mostly in a few cases. Cross-sections typically moved under twofold, but at worst by over 10⁵ (in Ge). By the later, fuller set of those repeats, about one in nine distances between the minima, and one in seven Huang–Rhys factors, moved by 10% or more. Searching 26 crossings in all coordinates changed their barriers by about 20% of their mean, and lowered 5 by over 0.1 eV. In a small cell, VASP's HSE06 repeated 172 sums of the two relaxation energies to 0.3% of their mean in the wider gaps, and to 0.5% in the narrower. In one more it ended in another electronic state, and was 55% higher. A barrier that rests on an extended curve is rough. Searching 61 defects again, with three times the random moves, found a lower state at 7 of their 183 stable charges (4%).", "definitions": "Q is the mass-weighted distance along the straight line from the higher charge's minimum (x = 0) to the lower's (x = 1). A charge's relaxation energy is its energy at the other's structure above its own minimum. Its phonon energy is from the cell's curvature along Q about that minimum, and its Huang–Rhys factor counts the phonons in its relaxation. A barrier on the curves is the least classical energy at which the two states meet, with the carrier at its band's edge. Tunnelling or a crossing off the line can make a real activation energy far lower, and a repulsive centre's field adds to it. Marcus's is (released − λ)²/4λ, for the mean relaxation energy λ, where the two are within twofold. A capture is inverted if it releases more than the final charge's relaxation energy. Light's energies are vertical ones, between the level and that band's edge. They're given where they lie in the gap and both charges keep the carrier on the defect, and don't show that it glows. A width is at half height, for a Gaussian. It takes one vibration along the line for all those in the cell, and so is narrower than they would give wherever soft and stiff ones both take part. A cross-section is for direct capture by many phonons alone, into one final structure, and is the coefficient over √(3kT/m), with the density-of-states mass. It leaves out capture through excited or hydrogen-like states, other vibrations, Auger capture and light, so a real one can be far larger. The carrier is taken to be in its band, though many oxides trap holes by themselves. A host's atom between the sites, with an empty site beside it, has sometimes just swung aside by about 1 Å, with its bonds whole. A small v is a vacancy.", "notes_with_values_in_HSE06_unless_they_name_another_method": ["In this host HSE06 traps a hole with no defect, about 0.35 eV from its band's edge. So a defect binds one only by as much as its level is deeper than that.", "Some of these results are doubtful; see the notes after them."], "band_gap_eV": {"HSE06": 5.62, "DD-r²SCAN": 6.33, "HISS": 6.49, "r²SCAN": 4.47}, "level_above_valence_band_eV": {"HSE06": 5.17, "DD-r²SCAN": 5.57, "HISS": 5.95, "r²SCAN": 4.25}, "distance_between_the_minima_u½Å": {"HSE06": 2.64, "DD-r²SCAN": 2.78, "HISS": 2.52, "r²SCAN": 2.6}, "longest_move_of_an_atom_Å": {"HSE06": 0.67, "DD-r²SCAN": 0.7, "HISS": 0.73, "r²SCAN": 0.65}, "part_of_each_relaxation_energy_from_ions_beyond_the_cell_eV": 0.29, "states": [{"charge": 0, "net_spin_μB": 0, "structure_in_HSE06": "One H lies between the sites, with 1 H at 0.74 Å, 1 O at 1.73 Å and 1 Hf at 2.08 Å. One H lies between the sites, with 1 H at 0.74 Å and 1 O at 1.66 Å. Those two atoms are 0.74 Å apart.", "relaxation_energy_eV": {"HSE06": 1.28, "DD-r²SCAN": 1.36, "HISS": 1.26, "r²SCAN": 1.18}, "phonon_energy_meV": {"HSE06": 79, "DD-r²SCAN": 83, "HISS": 118}, "Huang_Rhys_factor": {"HSE06": 16.0, "DD-r²SCAN": 16.0, "HISS": 12.0}}, {"charge": -1, "net_spin_μB": 1, "structure_in_HSE06": "One H lies between the sites, with 1 H at 0.81 Å, 5 O at 2.02 to 2.41 Å, 1 Zr at 2.10 Å and 1 Hf at 2.31 Å. One H lies between the sites, with 1 H at 0.81 Å, 5 O at 2.04 to 2.41 Å, 1 Hf at 2.18 Å and 1 Zr at 2.22 Å. Those two atoms are 0.81 Å apart. Of the host's other atoms, these have drawn together: Hf–O from 3.28 to 2.58 Å.", "relaxation_is_a_rough_one_from_an_extended_curve_in": "HSE06, DD-r²SCAN and HISS", "relaxation_energy_eV": {"HSE06": 0.87, "DD-r²SCAN": 0.95, "HISS": 0.96}, "phonon_energy_meV": {"HSE06": 66, "DD-r²SCAN": 70, "HISS": 102}, "Huang_Rhys_factor": {"HSE06": 12.0, "DD-r²SCAN": 13.0, "HISS": 10.0}}], "electron_capture": {"reaction": "H_i–H_i(0) + e⁻ → H_i–H_i(-1)", "centre": "neutral", "energy_released_eV": {"HSE06": 0.45, "DD-r²SCAN": 0.76, "HISS": 0.55, "r²SCAN": 0.22}, "barrier_rests_on_an_extended_curve_in": "HSE06, DD-r²SCAN and HISS", "barrier_on_the_curves_eV": {"DD-r²SCAN": 0.03}, "Marcus's_barrier_eV": {"HSE06": 0.09, "DD-r²SCAN": 0.03, "HISS": 0.07}, "absorbed_light_that_frees_the_carrier_eV": {"HSE06": 1.73, "DD-r²SCAN": 2.12, "HISS": 1.8, "r²SCAN": 1.4}, "doubts_on_the_cross_section": "The coupling was taken at a minimum beyond the stretch over which the curves follow one orbital, so it may be another orbital's. A value over 2.4e-14 cm² passes what s-wave scattering allows at 300 K, so it only shows that the capture is very fast.", "direct_multiphonon_cross_section_at_300_K_cm²": {"HSE06": 3.3e-15, "DD-r²SCAN": 6.9e-14, "HISS": 2.1e-15}, "its_range_among_the_hybrids_in_decades": 1.5, "in_HSE06": {"coupling_eV_per_u½Å": 0.082, "coupling_taken_at": "H_i–H_i(-1)", "Sommerfeld_factor_at_300_K": 1.0, "coefficient_at_300_K_cm³_per_s": 2.9e-08, "cross_section_cm²": {"150 K": 1.8e-16, "450 K": 8.2e-15}, "its_activation_energy_near_300_K_eV": 0.07}}, "hole_capture": {"reaction": "H_i–H_i(-1) + h⁺ → H_i–H_i(0)", "centre": "attractive", "energy_released_eV": {"HSE06": 5.17, "DD-r²SCAN": 5.57, "HISS": 5.95, "r²SCAN": 4.25}, "barrier_rests_on_an_extended_curve_in": "HSE06, DD-r²SCAN and HISS", "barrier_on_the_curves_eV": {"HSE06": "over 2.5", "DD-r²SCAN": "over 2.5", "HISS": "over 2.5"}, "Marcus's_barrier_eV": {"HSE06": "over 2.5", "DD-r²SCAN": "over 2.5", "HISS": "over 2.5"}, "emitted_light_eV": {"HSE06": 3.89, "DD-r²SCAN": 4.21, "HISS": 4.69, "r²SCAN": 3.07}, "its_width_at_0_K_eV": {"HISS": 0.57}, "doubts_on_the_cross_section": "In HSE06 the capture releases over three times its relaxation energy, where one vibration gives far too little, and other routes usually take over. The coupling was taken at a minimum beyond the stretch over which the curves follow one orbital, so it may be another orbital's. An attractive centre often captures much faster through its hydrogen-like states.", "direct_multiphonon_cross_section_at_300_K_cm²": {"HSE06": "under 1e-24", "DD-r²SCAN": "under 1e-24", "HISS": "under 1e-24"}, "in_HSE06": {"coupling_eV_per_u½Å": 0.006, "coupling_taken_at": "H_i–H_i(-1)", "Sommerfeld_factor_at_300_K": 9.0}}, "agreement_between_methods": {"the_level_lies": {"in the gap's upper half": "HSE06, DD-r²SCAN, HISS and r²SCAN"}, "the_lower_barrier_on_the_curves_is": {"the electron's": "HSE06, DD-r²SCAN and HISS"}, "the_electron's_capture_is": {"not inverted": "HSE06, DD-r²SCAN and HISS"}, "the_hole's_capture_is": {"inverted": "HSE06, DD-r²SCAN and HISS"}, "range_of_λ_among_the_hybrids_as_percent_of_its_mean": 7}, "atoms_in_HSE06": {"orbital_that_takes_the_carrier": "By Löwdin's projections at x = 0.5 and one k-point, which can make like atoms differ, it has 28% on Zr1 (mostly d), 27% on Zr3 (mostly d), 6% on Zr4 (mostly d) and 6% on Zr2 (mostly d), and 6% on the half of the atoms that is furthest from the defect.", "bonds_and_near_distances_that_change_most_Å_from_0_to_-1": ["Zr3–H1 2.855 → 2.099", "Zr2–H1 2.406 → 2.975", "Zr2–H2 2.760 → 2.477", "Hf2–O1 2.856 → 2.582", "Hf1–H1 2.079 → 2.312", "Zr3–H2 2.437 → 2.637"], "columns": "atom | place at x = 0, in Å from the defect's middle | move to x = 1, in Å | moments at x = 0 and 1, in μB | Bader charges likewise", "nearest_atoms": ["H1 | -0.28 -0.20 0.15 | 0.02 0.65 -0.17 | 0.00 0.08 | -0.10 -0.07", "H2 | 0.28 0.20 -0.15 | 0.08 -0.26 0.10 | 0.00 0.07 | 0.05 -0.16", "O1 | 0.96 1.08 -1.38 | 0.10 0.07 -0.16 | 0.00 0.01 | -1.36 -1.38", "O2 | -1.43 -1.24 0.91 | 0.07 0.04 -0.01 | 0.00 0.00 | -1.37 -1.39", "Hf1 | 0.28 -0.15 2.15 | 0.00 -0.01 -0.01 | 0.00 0.03 | 2.76 2.76", "O3 | -1.08 -1.14 -1.67 | 0.00 0.05 0.00 | 0.00 0.00 | -1.39 -1.39", "O4 | -0.61 1.59 1.48 | 0.01 0.03 0.12 | 0.00 0.02 | -1.38 -1.37", "O5 | 1.36 -1.59 0.92 | 0.03 -0.06 0.03 | 0.00 0.04 | -1.39 -1.39", "O6 | 2.00 0.87 1.36 | 0.00 0.00 0.03 | 0.00 0.01 | -1.38 -1.38", "Zr1 | 2.63 -0.15 -0.40 | -0.09 0.00 0.01 | 0.00 0.18 | 2.73 2.62", "Zr2 | -0.07 -2.53 -0.37 | 0.01 0.05 -0.01 | 0.00 0.05 | 2.74 2.71", "Zr3 | -0.04 2.60 -0.40 | 0.00 -0.08 0.02 | 0.00 0.28 | 2.74 2.57", "Zr4 | -2.73 -0.15 -0.39 | 0.04 0.01 -0.01 | 0.00 0.04 | 2.74 2.71", "O7 | 1.54 -1.44 -1.66 | -0.02 -0.04 -0.03 | 0.00 0.02 | -1.39 -1.40", "Hf2 | 2.88 2.52 -2.92 | -0.04 -0.05 0.06 | 0.00 0.00 | 2.79 2.79"]}, "curves_in_HSE06": {"columns": "x | Q in u½Å | the cell's energy in eV above its own minimum, of H_i–H_i(0) | of H_i–H_i(-1). Brackets mark a point that the curve leaves out, as one charge's electrons are changing their state there or before it, and a dash one that wasn't obtained.", "points": ["-0.77 | -2.04 | 2.500 | (2.934)", "-0.52 | -1.37 | 1.338 | (1.781)", "-0.32 | -0.85 | 0.576 | (1.023)", "-0.17 | -0.45 | 0.173 | (0.621)", "0.00 | 0.00 | 0.000 | (0.438)", "0.17 | 0.44 | 0.146 | (0.540)", "0.33 | 0.88 | 0.438 | 0.714", "0.50 | 1.32 | 0.597 | 0.686", "0.67 | 1.76 | (0.577) | 0.405", "0.83 | 2.20 | (0.635) | 0.110", "1.00 | 2.64 | (0.993) | 0.000", "1.19 | 3.13 | (1.791) | 0.123", "1.42 | 3.76 | (3.227) | 0.578", "1.67 | 4.40 | (5.097) | 1.476", "1.86 | 4.90 | (6.938) | 2.693"]}, "host_crystal": {"primitive_cell_Å": ["0.0000 5.0511 0.0000", "-0.0077 0.0000 5.0781", "5.2654 0.0000 -0.0080"], "supercell_matrix": [[-2, 1, -1], [1, -2, -1], [-1, -2, 1]], "nearest_image_Å": 12.5, "means_over_directions_in_r²SCAN": {"optical_permittivity": 4.88, "static_permittivity": 23.6, "mean_longitudinal_optical_phonon_meV": 83}, "masses_of_one_band_and_valley_in_HSE06": {"electron": {"density_of_states": 1.8, "harmonic_mean": 1.8}, "hole": {"density_of_states": 2.5, "harmonic_mean": 1.7}}}, "notes_on_the_results": {"notes_with_values_in_HSE06_unless_they_name_another_method": ["This H_i–H_i(0) lies 0.03 eV above the lowest that was found at that charge. The level between the two charges' lowest states is at 5.20 eV from the valence band's edge.", "H_i–H_i(-1) is never the lowest charge (a negative U), by at least 1.22 eV: 0 and -2 are equal at 3.98 eV from the valence band's edge.", "In HSE06 and DD-r²SCAN the curves leave out one or more points at or between the minima, from where the energy or slope breaks from their trend, so barriers beyond that are less sure.", "In HSE06, DD-r²SCAN and HISS a curve has a hump between the minima, so the straight line is a poor path, and its barriers, phonon energies and cross-sections may be far off.", "In r²SCAN the two states didn't keep one localised orbital and their own minima along the line, so there are no curves."]}, "run_times": ["HSE06 relaxation and search for lower electronic states in our DFT code, 3 runs (146 atoms): 27 to 33 s each on one H100.", "HSE06 in our DFT code: both charges' relaxations, the points of both curves, and the searches for lower electronic states (146 atoms): 311 s on one H100.", "HSE06 relaxation of the perfect supercell, and band edges in the primitive cell, in our DFT code (144 atoms): 24 s on one H200.", "HSE06 electron–phonon couplings with the band edges in our DFT code (146 atoms): 103 s on one H100.", "DD-r²SCAN in our DFT code: both charges' relaxations, the points of both curves, and the searches for lower electronic states (146 atoms): 351 s on one H100.", "DD-r²SCAN relaxation of the perfect supercell, and band edges in the primitive cell, in our DFT code (144 atoms): 24 s on one H200.", "HISS in our DFT code: both charges' relaxations, the points of both curves, and the searches for lower electronic states (146 atoms): 334 s on one H100.", "HISS relaxation of the perfect supercell, and band edges in the primitive cell, in our DFT code (144 atoms): 34 s on one H200.", "r²SCAN in our DFT code: both charges' relaxations, the points of both curves, and the searches for lower electronic states (146 atoms): 1,270 s on 32 vCPUs (AMD EPYC 9755).", "r²SCAN relaxation of the perfect supercell, and band edges in the primitive cell, in our DFT code (144 atoms): 17 s on 32 vCPUs (AMD EPYC)."]}